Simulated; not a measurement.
{"formula": "Sc4IrCu2Al", "space_group": "R-3m", "property": "surface energy and work function", "of": {"face": "(0 0 0 1)", "terminations": ["Cu, with Sc at 0.59 Å beneath it as cut", "Sc, with Ir at 0.84 Å beneath it as cut"]}, "method": {"name": "r²SCAN on a slab", "program": "dft", "known_error": "In our r²SCAN tests, work functions were 0.2 eV too low on average and up to 0.7 (37 faces of 16 crystals), and five elements' mean surface energies within 21% of measurement; compounds' are untested."}, "notes": ["The surface stress is rough: in our test on one face of a metal, it went from 0.8 to 1.9 N/m with the mesh and the thickness.", "The cut breaks 21.6 Sc–Cu (2.95 Å), 16.2 Sc–Sc (3.25 Å), 5.4 Sc–Al (2.96 Å) and 5.4 Sc–Ir (2.70 Å) bonds per nm², for the two new faces together.", "The slab's two sides differ, so its energy and stress are their means, and any pair of numbers is in the order of the terminations.", "The slab is bare and stoichiometric. A learned potential (PET-OMat) chose its cut and starting positions, from which r²SCAN relaxed it, with its middle held. A reconstruction may have been missed, and no other thickness was tried.", "The values leave out spin–orbit coupling."], "values": {"mean_surface_energy_J_per_m2": 1.47, "work_function_eV": [3.3, 2.94], "mean_tensile_surface_stress_averaged_over_directions_N_per_m": 1.3, "outer_atoms_move_out_from_slab_middle_A": [{"Cu": -0.38}, {"Sc": 0.0}]}, "structure": {"cell": {"a": 4.619, "c": 22.794}, "sites": [["Sc", "6c", 0, 0, 0.1185], ["Sc", "6c", 0, 0, 0.3702], ["Ir", "3a", 0, 0, 0], ["Cu", "6c", 0, 0, 0.241], ["Al", "3b", 0, 0, 0.5]], "relaxed_in": "r²SCAN", "starting_structure": "a calculated one from the Alexandria database", "slab": {"atoms": 16, "thickness_A": 15.2, "surface_cell": {"a": 4.62, "b": 4.62, "gamma": 120.0}}}, "ground_state": {"method": "r²SCAN", "program": "dft", "energy_above_hull_meV_per_atom": 14, "magnetic_order": "none"}, "run_times": {"this_property": ["The learned potential PET-OMat, first guess at the structure, which DFT may not use (8 atoms): 7 s on 4 vCPUs (AMD EPYC).", "The learned potential PET-OMat, screening and relaxations of candidate slabs, 4 runs (at most 112 atoms): from 29 s (1 face) to 3.7 min (14 faces) on 16 vCPUs (AMD EPYC), summing to 5.4 min.", "r²SCAN relaxation in a fixed cell, 4 runs (cell with vacuum): from 20 s (16 atoms, 64 k-points, 5 steps) to 2.8 min (48 atoms, 24 k-points, 6 steps) on 16 vCPUs, summing to 4.8 min.", "r²SCAN single point, 5 runs: from 21 s (8 atoms, 1,512 k-points) to 1.9 min (24 atoms, 84 k-points, cell with vacuum) on 16 vCPUs, summing to 6.0 min.", "r²SCAN single point, 3 runs: from 67 s (16 atoms, 144 k-points, cell with vacuum) to 3.1 min (8 atoms, 1,428 k-points) on 4 vCPUs (Intel Xeon), summing to 5.8 min.", "Together these used 4.7 vCPU-hours.", "These runs were for 4 cuts of its faces together."]}}